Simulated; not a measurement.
{"formula": "Ag2AlTe3", "space_group": "Cc", "property": "electric field gradients and quadrupole couplings", "method": {"name": "r²SCAN+rVV10", "program": "dft", "known_error": "In our tests on 74 crystals, 83 quadrupole couplings of various elements lay typically 10% from the measured ones, and within 25% four times in five, though small ones can be far off."}, "notes": ["The gradients are for atoms at rest. Vzz is the tensor's principal value of largest size. A coupling is the size of eQVzz/h, for the isotope's tabulated quadrupole moment Q (Stone, IAEA, INDC(NDS)-0833, 2021). A site's number counts its element's sites in the structure's order.", "Spin–orbit coupling is left out, which can move the gradients at and beside Te. In our tests it moved some heavy elements' by next to nothing, and Bi's in Bi₂Se₃ by over half."], "caution": "Some of these results are doubtful; see the notes after them.", "values": {"sites": {"Ag1": {"Vzz_1e21_V_per_m2": 1.96, "asymmetry": 0.69}, "Ag2": {"Vzz_1e21_V_per_m2": 1.47, "asymmetry": 0.05}, "Al": {"Vzz_1e21_V_per_m2": -0.75, "asymmetry": 0.85, "Vzz_axis": "at 26° to its shortest bond (to Te)", "isotope": "27Al", "quadrupole_coupling_size_MHz": 2.65, "highest_NQR_line_MHz": 0.719}, "Te1": {"Vzz_1e21_V_per_m2": -15.1, "asymmetry": 0.86}, "Te2": {"Vzz_1e21_V_per_m2": 7.26, "asymmetry": 0.98}, "Te3": {"Vzz_1e21_V_per_m2": -11.3, "asymmetry": 0.35}}}, "structure": {"cell": {"a": 7.649, "b": 13.387, "c": 7.51, "beta": 108.82}, "sites": [["Ag", "4a", 0, 0.0844, 0], ["Ag", "4a", 0.0059, 0.2542, 0.4993], ["Al", "4a", 0.015, 0.4184, 0.0093], ["Te", "4a", 0.3845, 0.0768, 0.1361], ["Te", "4a", 0.3842, 0.2425, 0.6159], ["Te", "4a", 0.3739, 0.4146, 0.1174]], "relaxed_in": "r²SCAN+rVV10", "starting_structure": "a guess, made by putting other elements into a known structure and scaling its cell"}, "ground_state": {"method": "r²SCAN+rVV10", "program": "dft", "energy_above_hull_meV_per_atom": 61, "magnetic_order": "none"}, "notes_on_the_results": {"notes": ["By Löwdin's projections, Al's p orbital along the axis of Vzz holds 0.63 electrons, and the two across it 0.61 each on average. These counts move charge from anions to cations, so they compare only between sites with like neighbours, and to about 0.03 electron. In our tests an imbalance of under 0.2 electron followed the gradient poorly.", "At Ag1, Ag2, Te1, Te2 and Te3, a coarser mesh of k-points may change the gradient by up to a quarter, or by 0.04 × 10²¹ V/m² where it is small.", "Where the asymmetry is near 1, Vzz's sign and axis say little."]}, "run_times": {"this_property": ["r²SCAN+rVV10 single point with electric field gradients, 2 runs (12 atoms): 30 s (294 k-points) and 47 s (576 k-points) on 16 vCPUs (AMD EPYC).", "r²SCAN+rVV10 single point (12 atoms, 294 k-points): 49 s on 16 vCPUs (AMD EPYC).", "Together these used 34 vCPU-minutes."]}}